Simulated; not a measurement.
{"series": "Core levels after adsorption of the compounds MF3 on bare MgO(100)", "what_changes": "the central atom M", "about": "These values are gathered from the members' own records, and the series may have further members that aren't given here. A pair of members is compared in the methods that have both. The methods disagree on it if two put it in opposite orders, each by more than any stated margin, and it's otherwise too close to tell if one is within that margin. Signs are counted likewise. A percentage is null where the mean size is within the margin. Agreement between methods doesn't show that they're right.", "quantities": [{"quantity": "F 1s binding energy from the clean face's vacuum level, in eV", "methods_and_checks": ["Plane-wave PAW DFT in VASP 6.6.1, as the difference of total energies with and without a core hole, corrected on a surface for the hole's periodic images. Each functional takes the same structure, which r²SCAN+rVV10 in our DFT code relaxed, mostly from a learned potential's proposal. Each element's binding energies are tied to one measured line, so the functionals' agreement on their size shows little, and it's their changes between members that test them. The runs have a frozen core, and on our test molecules r²SCAN's 2p shifts of Al, Si, P and S were on average 6 to 7% larger than all-electron PySCF's, by up to 0.6 eV, and some metals' were off by as large a share or more. A small shift whose initial- and final-state parts nearly cancel can be off by a larger one. A member with unlike atoms of an element gives the sort that its note names. Unless the quantity names an element, that atom can be of another element from one member to the next, as the one that binds comes first. Outside metals each face has its own zero, its vacuum level, so a change of binding energy between faces includes that of their potentials, and spectra wouldn't show it as it stands. Members can differ in their site and coverage, and their own records have the known errors."], "members": [{"member": "BF3", "note": "1s of F in BF3, bonded to B, and to Mg of the surface; its sort is unchecked against measurements", "r²SCAN": 691.01, "HSE06": 690.88, "PBEsol": 691.0}, {"member": "ClF3", "note": "1s of F in ClF3, bonded to Cl, and to Mg of the surface; its own record has a doubt; its sort is unchecked against measurements. Its energy was slow to settle, probably as electrons drifted into a level that the hole pulls down, so every functional's value may include some or all of that transfer.", "r²SCAN": 689.03, "HSE06": 689.05, "PBEsol": 689.14}], "agreement": {"margin": 0.1, "all methods": {"on_each_member's_sign": {"agree": 2, "disagree": 0}, "on_each_pair's_order": {"agree": 1, "disagree": 0}}, "HSE06 against r²SCAN": {"on_each_member's_sign": {"agree": 2, "disagree": 0}, "on_each_pair's_order": {"agree": 1, "disagree": 0}, "mean_difference": -0.055, "mean_absolute_difference_as_percent_of_the_mean_size": 0.0, "mean_absolute_difference_in_changes_between_members_as_percent_of_their_mean_size": 7.6}, "PBEsol against r²SCAN": {"on_each_member's_sign": {"agree": 2, "disagree": 0}, "on_each_pair's_order": {"agree": 1, "disagree": 0}, "mean_difference": 0.05, "mean_absolute_difference_as_percent_of_the_mean_size": 0.0, "mean_absolute_difference_in_changes_between_members_as_percent_of_their_mean_size": 6.1}}}, {"quantity": "shift from the substrate's own line, of a surface atom that the species has changed, in eV", "methods_and_checks": ["Plane-wave PAW DFT in VASP 6.6.1, as the difference of total energies with and without a core hole, corrected on a surface for the hole's periodic images. Each functional takes the same structure, which r²SCAN+rVV10 in our DFT code relaxed, mostly from a learned potential's proposal. Each element's binding energies are tied to one measured line, so the functionals' agreement on their size shows little, and it's their changes between members that test them. The runs have a frozen core, and on our test molecules r²SCAN's 2p shifts of Al, Si, P and S were on average 6 to 7% larger than all-electron PySCF's, by up to 0.6 eV, and some metals' were off by as large a share or more. A small shift whose initial- and final-state parts nearly cancel can be off by a larger one. A member with unlike atoms of an element gives the sort that its note names. Unless the quantity names an element, that atom can be of another element from one member to the next, as the one that binds comes first. Outside metals each face has its own zero, its vacuum level, so a change of binding energy between faces includes that of their potentials, and spectra wouldn't show it as it stands. Members can differ in their site and coverage, and their own records have the known errors."], "members": [{"member": "BF3", "note": "2p3/2 of surface Mg bonded to 5 O, and to F of the species; its sort is unchecked against measurements", "r²SCAN": 0.82, "HSE06": 0.87, "PBEsol": 0.81}, {"member": "ClF3", "note": "2p3/2 of surface Mg bonded to 5 O, and to F of the species; its sort is unchecked against measurements", "r²SCAN": 0.68, "HSE06": 0.74, "PBEsol": 0.68}], "agreement": {"margin": 0.1, "all methods": {"on_each_member's_sign": {"agree": 2, "disagree": 0}, "on_each_pair's_order": {"agree": 1, "disagree": 0}}, "HSE06 against r²SCAN": {"on_each_member's_sign": {"agree": 2, "disagree": 0}, "on_each_pair's_order": {"agree": 1, "disagree": 0}, "mean_difference": 0.055, "mean_absolute_difference_as_percent_of_the_mean_size": 7.3, "mean_absolute_difference_in_changes_between_members_as_percent_of_their_mean_size": 7.1}, "PBEsol against r²SCAN": {"on_each_member's_sign": {"agree": 2, "disagree": 0}, "on_each_pair's_order": {"agree": 1, "disagree": 0}, "mean_difference": -0.005, "mean_absolute_difference_as_percent_of_the_mean_size": 0.7, "mean_absolute_difference_in_changes_between_members_as_percent_of_their_mean_size": 7.1}}}]}